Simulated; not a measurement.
{"formula": "Bi2Se3", "space_group": "R-3m", "property": "the cohesive energy, and the share of it that comes from correlation", "method": {"name": "AFQMC on cohesion, starting from the crystal as relaxed in r²SCAN+rVV10", "program": "Our DFT code; VASP 6.6.1", "as_run": ["Our DFT code calculated the energy by auxiliary-field quantum Monte Carlo (AFQMC) for the structure that r²SCAN+rVV10 relaxed, in a supercell of 20 atoms at one k-point, with a basis made from PBEsol's orbitals. VASP carried it to the infinite crystal by the random-phase approximation (RPA) on Hartree–Fock orbitals."], "by_quantity": ["cohesive energy: AFQMC"], "in_general": "Auxiliary-field quantum Monte Carlo (AFQMC), without a constraint, in a supercell of up to 168 electrons, carried to the infinite crystal by Hartree–Fock and the random-phase approximation (RPA). It leaves out vibrations and spin–orbit coupling. Our DFT code does the random walk, with harder atomic datasets than a ground state's, at their own cutoff. VASP gives Hartree–Fock and the RPA. Our own scripts choose the supercells, extrapolate in the basis and the k-mesh, and add the parts.", "caveats": ["The error is judged from tests against measurements, the walk's noise and the supercell's shape."]}, "notes": ["Our DFT code calculated the energy by auxiliary-field quantum Monte Carlo (AFQMC) for the structure that r²SCAN+rVV10 relaxed, in a supercell of 20 atoms at one k-point, with a basis made from PBEsol's orbitals. VASP carried it to the infinite crystal by the random-phase approximation (RPA) on Hartree–Fock orbitals.", "The error is judged from tests against measurements, the walk's noise and the supercell's shape. Much of it cancels between two forms of one formula, whose corrections have differed by about 0.02 eV per atom in our runs. The walk had 364 orbitals, and was carried to a complete basis by walking with more for each electron in a cell of 5 atoms."], "caution": "Some of these results are doubtful; see the notes after them.", "values": {"cohesive_energy_by_AFQMC_in_eV_per_atom": 3.04, "correction_by_AFQMC_to_the_cohesive_energy_in_eV_per_atom": -0.04, "share_of_the_cohesive_energy_that_comes_from_correlation_in_%": 77}, "structure": {"cell": {"a": 4.144, "c": 29.347}, "sites": [["Bi", "6c", 0, 0, 0.3992], ["Se", "3a", 0, 0, 0], ["Se", "6c", 0, 0, 0.2145]], "relaxed_in": "r²SCAN+rVV10", "starting_structure": "a measured one from the Crystallography Open Database"}, "notes_on_the_results": {"notes": ["Cohesive energy by AFQMC: 3.04 ± 0.12 eV per atom, from free atoms that are calculated in the same way, without zero-point motion.", "r²SCAN+rVV10 itself gives 3.08 eV per atom, so the correction by AFQMC is −0.04 ± 0.12.", "That correction is no more than its error, so it doesn't settle whether the two methods disagree.", "On the same structure, Hartree–Fock gives 0.70 eV per atom, and with the RPA's correlation on its orbitals it gives 2.43. The walk adds 0.61 to that, since the RPA overstates the free atoms' correlation more than the crystal's. So correlation gives 77 ± 1% of the cohesive energy.", "All of these leave out spin–orbit coupling, which lowers a free atom of Bi or Se. That would make a measured cohesive energy lower by up to 0.44 eV per atom, which the error doesn't include."], "on_the_method": {"uncertainty_of_the_calculation": {"cohesive energy": "0.12 eV per atom"}}}, "run_times": {"this_calculation": ["Our DFT code, PBEsol ground state (5 atoms, 32 k-points): 3 s on 4 vCPUs (Intel Xeon).", "Our DFT code, free-projection AFQMC energy with its PBEsol orbitals, 2 runs (1 k-point): 27 min (5 atoms, 28 correlated electrons, 322 orbitals, statistical error of 1.8 meV per atom) and 1.9 h (20 atoms, 112 correlated electrons, 364 orbitals, statistical error of 0.7 meV per atom) on 32 vCPUs (AMD EPYC).", "Our DFT code, free-projection AFQMC energy with its PBEsol orbitals, 2 runs (5 atoms, 1 k-point, 28 correlated electrons): 4.9 min (168 orbitals, statistical error of 1.7 meV per atom) and 5.2 min (91 orbitals, statistical error of 1.1 meV per atom) on 16 vCPUs (Intel Xeon)."]}}